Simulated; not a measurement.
{"material": "Cmcm BaCu₄S₃(010) on P6₃/mmc InSe(0001)", "family": "junctions of semiconductors and insulators", "design": {"substrate": "InSe", "film": "BaCu4S3", "fit": 1}, "method": "One abrupt interface between two stoichiometric slabs in vacuum, at 0 K, with the film strained to the substrate. Indices are on the axes of each space group's standard setting. Each crystal was relaxed beforehand in r²SCAN+rVV10 in VASP. The learned potential PET-MAD ranked its faces and endings, and with D3 chose the arrangement, and but for magnetic metals and some other magnets set the film's thinning and inner displacements and each slab's far face, which DFT holds as they are. r²SCAN+rVV10 in our DFT code (PAW, 480 eV, dipole correction) relaxed up to 6 Å on each side of the interface, and the same atoms of each slab alone, for up to three pairs of endings. The values are those of the pair with the highest work of separation less the cost of its two cuts, which is the potential's less what the bare slabs gain in DFT. Band edges are those of the unstrained bulk crystals in HSE06, plus any spin–orbit shift from r²SCAN in VASP, lined up by the atoms' potentials in each slab's middle, and followed to the interface along any field there.", "check_against_measurements": {"summary": "The valence offsets were compared with published measurements on 103 pairs, whatever face was measured, and the conduction offsets on 40, many of them derived from measured gaps. They were 0.91 and 0.93 eV off (root mean square). Half of the valence offsets were within 0.38 eV, but 19 missed by over 1 eV, and the worst by 3.9 eV. Sorted afterwards, those with a face that is said to be made neutral by a partly filled plane, or with a warning of a field, did no better than predicting no change, and those with a gap of over 6 eV were about 1.2 eV off. The work and the dipole are unchecked. About a fifth of the library was added after this comparison: most of its magnets, ordered alloys and semimetals, every crystal of over 24 atoms, and those with Pr, Nd or a noble gas.", "properties": {"valence offset": {"bar": "missed, with a mean error in a change of 0.92 eV, against a bar of 0.35 and 1.76 for predicting no change", "least_change_taken_as_resolved": "0.95 eV"}, "conduction offset": {"bar": "missed, with a mean error in a change of 0.70 eV, against a bar of 0.35 and 1.42 for predicting no change", "least_change_taken_as_resolved": "0.95 eV"}}}, "known_limit": "Our DFT code often warns that a k-mesh, which is shifted off Γ, lacks the crystal's symmetry. For 107 bulk crystals with that warning, the HSE06 gaps were within 0.1 eV of VASP's. Its effect on the slabs is untested.", "warnings": ["Nothing tests how far the two crystals would react in time, or whether this interface could be grown. Other faces, endings or oxygen contents can give very different values."], "caution": "Some of these results are doubtful; see the notes after them.", "substrate": {"formula": "InSe", "space_group": "P6_3/mmc", "lattice_lengths_A": [4.026, 4.026, 16.911], "face": "(0001)", "cells_in_the_ending": 1, "outer_planes_before_relaxing": "Se, In at 1.3 Å", "on_the_relaxed_bare_face": "each element's outermost atom lies at a depth of 0.0 Å for Se and 1.3 Å for In", "hse06_gap_eV": 1.12, "r2scan_rvv10_gap_without_spin_orbit_coupling_eV": 0.81, "spin_orbit_coupling_included": true, "bare_ionisation_energy_eV": 5.69, "bare_electron_affinity_eV": 4.57}, "film": {"formula": "BaCu4S3", "space_group": "Cmcm", "lattice_lengths_A": [3.927, 14.27, 10.082], "face": "(010)", "cells_in_the_ending": 1, "outer_planes_before_relaxing": "Ba, S₂ at 1.5 Å, Cu₂ at 2.3 Å, S at 2.8 Å (the cut goes through a plane of Ba₂, and leaves it partly filled, with Ba)", "on_the_relaxed_bare_face": "each element's outermost atom lies at a depth of 0.0 Å for Ba, 0.4 Å for S and 1.0 Å for Cu", "note": "The lattice lengths are the unstrained crystal's, and the bare levels the strained film's.", "hse06_gap_eV": 0.87, "r2scan_rvv10_gap_without_spin_orbit_coupling_eV": 0.17, "spin_orbit_coupling_included": true, "bare_ionisation_energy_eV": 3.47, "bare_electron_affinity_eV": 2.6}, "fit": "2 cells of BaCu₄S₃(010) on 6 of InSe(0001), with [100] along [11-20], in 84.2 Å² and 200 atoms; the film is strained by +3.7% and +2.5% in the plane and −4.6% along its normal", "values": {"valence_offset_eV": 1.06, "conduction_offset_eV": 0.8, "work_of_separation_J_per_m2": 0.35, "shortest_distance_across_A": 3.43, "interface_dipole_eV": -1.17, "alignment": "staggered (type II), with the lower conduction edge in InSe and the higher valence edge in BaCu₄S₃"}, "standard_errors": {"valence_offset_eV": 0.2, "conduction_offset_eV": 0.2, "interface_dipole_eV": 0.2}, "definitions": {"valence_offset_eV": "The film's valence edge less the substrate's.", "conduction_offset_eV": "The film's conduction edge less the substrate's.", "work_of_separation_J_per_m2": "The energy to part the interface into two relaxed slabs, with the film still strained.", "shortest_distance_across_A": "The shortest distance between an atom of the substrate and one of the film.", "interface_dipole_eV": "How far joining raises the film's levels against the substrate's, from where a common vacuum level puts them.", "standard_errors": "Rough allowances for tied endings, a field in a slab, charge in r²SCAN's bands or a semimetal's gap on the k-mesh. They aren't statistical, and leave out the method's own error."}, "search": ["the learned potential PET-MAD, with D3's dispersion, relaxed 32 placings, and has a work of separation of 0.47 J/m² for this one", "InSe ends, before relaxing and in one cell of its face, in Se, In at 1.3 Å", "BaCu₄S₃ ends, before relaxing and in one cell of its face, in Ba, S₂ at 1.5 Å, Cu₂ at 2.3 Å, S at 2.8 Å (the cut goes through a plane of Ba₂, and leaves it partly filled, with Ba)"], "other_endings": [], "bonding": "shortest distance across 3.43 Å (Ba–Se, the film's atom first); contacts within 1.17 times their covalent radii and 0.7 Å of both atoms' shortest: Ba–Se 4.8 per nm² at 3.43–3.81 Å", "structure": {"cell_A": [[4.026, 0.0, 0.0], [0.0, 20.918, 0.0], [0.0, 0.0, 64.0]], "symbols": "Se In In Se Se In In Se Se In In Se Se In In Se Se In In Se Se In In Se Se In In Se Se In In Se Se In In Se Se In In Se Se In In Se Se In In Se Se In In Se Se In In Se Se In In Se Se In In Se Se In In Se Se In In Se Ba S S Cu Cu S Cu Cu Cu Cu S Cu Cu S S Ba Ba S S Cu Cu S Cu Cu Cu Cu S Cu Cu S S Ba Ba S S Cu Cu S Cu Cu Cu Cu S Cu Cu S S Ba Ba S S Cu Cu S Cu Cu Cu Cu S Cu Cu S S Ba Ba S S Cu Cu S Cu Cu Cu Cu S Cu Cu S S Ba Ba S S Cu Cu S Cu Cu Cu Cu S Cu Cu S S Ba Ba S S Cu Cu S Cu Cu Cu Cu S Cu Cu S S Ba Ba S S Cu Cu S Cu Cu Cu Cu S Cu Cu S S Ba", "substrate_atoms": 72, "positions_from_the_learned_potential_A": [[0.01, 2.33, 6.75], [2.02, 1.17, 8.02], [2.01, 1.16, 10.82], [0.0, 2.32, 12.09], [2.01, 1.16, 15.21], [0.0, 2.32, 16.48], [0.0, 2.32, 19.27], [2.01, 1.16, 20.54], [0.0, 2.32, 23.67], [2.01, 1.15, 24.93], [2.03, 1.09, 27.74], [0.03, 2.32, 28.98], [2.02, 5.82, 6.75], [0.01, 4.66, 8.02], [0.0, 4.65, 10.82], [2.01, 5.81, 12.09], [0.0, 4.65, 15.21], [2.01, 5.81, 16.48], [2.01, 5.81, 19.27], [0.0, 4.65, 20.54], [2.01, 5.81, 23.67], [4.02, 4.65, 24.87], [0.02, 4.61, 27.63], [2.03, 5.74, 28.99], [0.01, 9.3, 6.75], [2.02, 8.14, 8.02], [2.01, 8.13, 10.82], [0.0, 9.3, 12.09], [2.01, 8.13, 15.21], [0.0, 9.3, 16.48], [0.0, 9.3, 19.27], [2.01, 8.13, 20.54], [0.0, 9.3, 23.67], [2.01, 8.14, 24.96], [2.01, 8.18, 27.81], [0.0, 9.3, 29.17], [2.02, 12.79, 6.75], [0.01, 11.63, 8.02], [0.0, 11.62, 10.82], [2.01, 12.78, 12.09], [0.0, 11.62, 15.21], [2.01, 12.78, 16.48], [2.01, 12.78, 19.27], [0.0, 11.62, 20.54], [2.01, 12.78, 23.67], [4.02, 11.62, 24.93], [0.0, 11.56, 27.76], [2.01, 12.84, 29.0], [0.01, 16.28, 6.75], [2.02, 15.11, 8.02], [2.01, 15.11, 10.82], [0.0, 16.27, 12.09], [2.01, 15.11, 15.21], [0.0, 16.27, 16.48], [0.0, 16.27, 19.27], [2.01, 15.11, 20.54], [0.0, 16.27, 23.67], [2.01, 15.11, 24.88], [2.03, 15.12, 27.63], [0.02, 16.28, 28.93], [2.02, 19.76, 6.75], [0.01, 18.6, 8.02], [0.0, 18.59, 10.82], [2.01, 19.76, 12.09], [0.0, 18.59, 15.21], [2.01, 19.76, 16.48], [2.01, 19.76, 19.27], [0.0, 18.59, 20.54], [2.01, 19.76, 23.67], [4.02, 18.6, 24.94], [0.02, 18.69, 27.76], [2.03, 19.76, 29.13], [2.24, 19.86, 57.25], [0.23, 17.61, 56.87], [0.23, 1.2, 56.86], [2.24, 6.24, 56.25], [2.24, 2.1, 56.24], [2.24, 4.17, 55.3], [0.24, 0.27, 54.78], [0.24, 18.54, 54.78], [0.22, 2.91, 54.89], [0.23, 5.43, 54.89], [2.24, 19.86, 54.05], [2.25, 17.52, 53.53], [2.25, 1.28, 53.52], [0.24, 6.28, 52.8], [0.24, 2.06, 52.8], [0.24, 19.86, 51.34], [2.25, 4.17, 51.5], [2.25, 17.75, 50.03], [2.25, 1.05, 50.03], [0.24, 6.48, 49.34], [0.24, 1.86, 49.33], [0.24, 4.17, 48.86], [2.26, 0.19, 47.96], [2.25, 18.61, 47.96], [2.25, 2.92, 48.07], [2.26, 5.42, 48.07], [0.24, 19.86, 47.17], [0.24, 17.55, 46.7], [0.24, 1.25, 46.7], [2.25, 6.28, 46.0], [2.25, 2.06, 46.0], [2.25, 19.86, 44.54], [0.24, 4.17, 44.69], [0.24, 17.75, 43.23], [0.24, 1.05, 43.23], [2.25, 6.48, 42.53], [2.25, 1.86, 42.53], [2.25, 4.17, 42.06], [0.24, 0.19, 41.16], [0.24, 18.61, 41.15], [0.24, 2.92, 41.27], [0.24, 5.42, 41.27], [2.25, 19.86, 40.36], [2.25, 17.55, 39.89], [2.25, 1.25, 39.89], [0.24, 6.28, 39.2], [0.24, 2.06, 39.19], [0.24, 19.86, 37.73], [2.25, 4.17, 37.89], [2.25, 17.75, 36.43], [2.25, 1.05, 36.42], [0.24, 6.47, 35.77], [0.23, 1.85, 35.73], [0.25, 4.16, 35.21], [2.25, 0.2, 34.32], [2.24, 18.59, 34.31], [2.22, 2.85, 34.46], [2.26, 5.41, 34.5], [0.23, 19.85, 33.91], [0.24, 17.76, 32.97], [0.24, 1.02, 32.97], [2.26, 6.43, 32.48], [2.25, 1.93, 32.39], [0.24, 4.2, 31.76], [2.24, 9.4, 57.25], [0.23, 7.15, 56.87], [0.23, 11.66, 56.86], [2.24, 16.7, 56.25], [2.24, 12.56, 56.24], [2.24, 14.63, 55.3], [0.24, 10.72, 54.78], [0.24, 8.08, 54.78], [0.22, 13.37, 54.89], [0.23, 15.89, 54.89], [2.24, 9.4, 54.05], [2.25, 7.06, 53.53], [2.25, 11.74, 53.52], [0.24, 16.74, 52.8], [0.24, 12.52, 52.8], [0.24, 9.4, 51.34], [2.25, 14.63, 51.5], [2.25, 7.29, 50.03], [2.25, 11.51, 50.03], [0.24, 16.94, 49.34], [0.24, 12.32, 49.33], [0.24, 14.63, 48.86], [2.26, 10.65, 47.96], [2.25, 8.15, 47.96], [2.25, 13.38, 48.07], [2.26, 15.88, 48.07], [0.24, 9.4, 47.17], [0.24, 7.09, 46.7], [0.24, 11.71, 46.7], [2.25, 16.74, 46.0], [2.25, 12.52, 46.0], [2.25, 9.4, 44.54], [0.24, 14.63, 44.69], [0.24, 7.29, 43.23], [0.24, 11.51, 43.23], [2.25, 16.94, 42.53], [2.25, 12.32, 42.53], [2.25, 14.63, 42.06], [0.24, 10.65, 41.16], [0.24, 8.15, 41.15], [0.24, 13.38, 41.27], [0.24, 15.88, 41.27], [2.25, 9.4, 40.36], [2.25, 7.09, 39.89], [2.25, 11.71, 39.89], [0.24, 16.74, 39.2], [0.24, 12.52, 39.19], [0.24, 9.4, 37.73], [2.25, 14.63, 37.89], [2.25, 7.29, 36.43], [2.25, 11.51, 36.42], [0.23, 16.95, 35.73], [0.24, 12.33, 35.78], [0.24, 14.63, 35.22], [2.27, 10.65, 34.33], [2.26, 8.11, 34.32], [2.26, 13.37, 34.53], [2.23, 15.94, 34.46], [0.25, 9.39, 33.95], [0.25, 7.36, 32.95], [0.25, 11.43, 32.98], [2.25, 16.85, 32.4], [2.27, 12.37, 32.51], [0.25, 14.58, 31.78]], "relaxed_positions_A": [[0.01, 2.33, 6.75], [2.02, 1.17, 8.02], [2.01, 1.16, 10.82], [0.0, 2.32, 12.09], [2.01, 1.16, 15.21], [0.0, 2.32, 16.48], [0.0, 2.32, 19.27], [2.01, 1.16, 20.54], [0.0, 2.32, 23.67], [2.01, 1.16, 24.94], [2.02, 1.11, 27.74], [0.01, 2.32, 28.96], [2.02, 5.82, 6.75], [0.01, 4.66, 8.02], [0.0, 4.65, 10.82], [2.01, 5.81, 12.09], [0.0, 4.65, 15.21], [2.01, 5.81, 16.48], [2.01, 5.81, 19.27], [0.0, 4.65, 20.54], [2.01, 5.81, 23.67], [4.02, 4.65, 24.88], [0.0, 4.62, 27.63], [2.01, 5.75, 28.96], [0.01, 9.3, 6.75], [2.02, 8.14, 8.02], [2.01, 8.13, 10.82], [0.0, 9.3, 12.09], [2.01, 8.13, 15.21], [0.0, 9.3, 16.48], [0.0, 9.3, 19.27], [2.01, 8.13, 20.54], [0.0, 9.3, 23.67], [2.01, 8.14, 24.96], [2.01, 8.17, 27.79], [-0.0, 9.3, 29.1], [2.02, 12.79, 6.75], [0.01, 11.63, 8.02], [0.0, 11.62, 10.82], [2.01, 12.78, 12.09], [0.0, 11.62, 15.21], [2.01, 12.78, 16.48], [2.01, 12.78, 19.27], [0.0, 11.62, 20.54], [2.01, 12.78, 23.67], [4.02, 11.62, 24.94], [-0.0, 11.58, 27.75], [2.0, 12.84, 28.98], [0.01, 16.28, 6.75], [2.02, 15.11, 8.02], [2.01, 15.11, 10.82], [0.0, 16.27, 12.09], [2.01, 15.11, 15.21], [0.0, 16.27, 16.48], [0.0, 16.27, 19.27], [2.01, 15.11, 20.54], [0.0, 16.27, 23.67], [2.01, 15.11, 24.89], [2.01, 15.12, 27.64], [0.0, 16.28, 28.92], [2.02, 19.76, 6.75], [0.01, 18.6, 8.02], [0.0, 18.59, 10.82], [2.01, 19.76, 12.09], [0.0, 18.59, 15.21], [2.01, 19.76, 16.48], [2.01, 19.76, 19.27], [0.0, 18.59, 20.54], [2.01, 19.76, 23.67], [4.03, 18.6, 24.95], [0.01, 18.68, 27.76], [2.02, 19.76, 29.1], [2.24, 19.86, 57.27], [0.23, 17.6, 56.89], [0.23, 1.2, 56.88], [2.24, 6.23, 56.27], [2.24, 2.1, 56.26], [2.24, 4.17, 55.32], [0.24, 0.26, 54.8], [0.24, 18.54, 54.8], [0.22, 2.91, 54.91], [0.22, 5.43, 54.91], [2.24, 19.86, 54.07], [2.25, 17.52, 53.54], [2.25, 1.27, 53.54], [0.24, 6.28, 52.82], [0.24, 2.06, 52.82], [0.24, 19.86, 51.36], [2.25, 4.17, 51.52], [2.25, 17.75, 50.05], [2.25, 1.04, 50.05], [0.24, 6.48, 49.35], [0.24, 1.86, 49.35], [0.24, 4.17, 48.88], [2.25, 0.19, 47.98], [2.25, 18.61, 47.98], [2.25, 2.92, 48.09], [2.25, 5.41, 48.09], [0.24, 19.86, 47.19], [0.24, 17.55, 46.72], [0.24, 1.24, 46.71], [2.25, 6.28, 46.02], [2.25, 2.06, 46.01], [2.25, 19.86, 44.55], [0.24, 4.17, 44.71], [0.24, 17.75, 43.25], [0.24, 1.04, 43.25], [2.25, 6.48, 42.55], [2.25, 1.86, 42.55], [2.25, 4.17, 42.08], [0.24, 0.19, 41.17], [0.23, 18.61, 41.17], [0.23, 2.92, 41.29], [0.24, 5.41, 41.29], [2.25, 19.86, 40.38], [2.25, 17.55, 39.91], [2.25, 1.24, 39.91], [0.24, 6.28, 39.21], [0.24, 2.06, 39.21], [0.24, 19.86, 37.75], [2.25, 4.17, 37.91], [2.25, 17.75, 36.44], [2.25, 1.04, 36.44], [0.24, 6.49, 35.76], [0.23, 1.82, 35.71], [0.24, 4.16, 35.17], [2.25, 0.2, 34.35], [2.25, 18.59, 34.35], [2.23, 2.83, 34.44], [2.25, 5.43, 34.5], [0.24, 19.85, 33.83], [0.24, 17.79, 32.91], [0.24, 1.0, 32.91], [2.27, 6.45, 32.45], [2.25, 1.92, 32.35], [0.24, 4.2, 31.87], [2.24, 9.4, 57.27], [0.23, 7.15, 56.89], [0.23, 11.66, 56.88], [2.24, 16.69, 56.27], [2.24, 12.56, 56.26], [2.24, 14.63, 55.32], [0.24, 10.72, 54.8], [0.24, 8.08, 54.8], [0.22, 13.37, 54.91], [0.22, 15.89, 54.91], [2.24, 9.4, 54.07], [2.25, 7.06, 53.54], [2.25, 11.73, 53.54], [0.24, 16.73, 52.82], [0.24, 12.52, 52.82], [0.24, 9.4, 51.36], [2.25, 14.63, 51.52], [2.25, 7.29, 50.05], [2.25, 11.5, 50.05], [0.24, 16.93, 49.35], [0.24, 12.32, 49.35], [0.24, 14.63, 48.88], [2.25, 10.65, 47.98], [2.25, 8.15, 47.98], [2.25, 13.38, 48.09], [2.25, 15.87, 48.09], [0.24, 9.4, 47.19], [0.24, 7.09, 46.72], [0.24, 11.7, 46.71], [2.25, 16.73, 46.02], [2.25, 12.52, 46.01], [2.25, 9.4, 44.55], [0.24, 14.63, 44.71], [0.24, 7.29, 43.25], [0.24, 11.5, 43.25], [2.25, 16.93, 42.55], [2.25, 12.32, 42.55], [2.25, 14.63, 42.08], [0.24, 10.65, 41.17], [0.23, 8.15, 41.17], [0.23, 13.38, 41.29], [0.24, 15.87, 41.29], [2.25, 9.4, 40.38], [2.25, 7.09, 39.91], [2.25, 11.7, 39.91], [0.24, 16.73, 39.21], [0.24, 12.52, 39.21], [0.24, 9.4, 37.75], [2.25, 14.63, 37.91], [2.25, 7.29, 36.44], [2.25, 11.5, 36.44], [0.23, 16.98, 35.71], [0.24, 12.31, 35.77], [0.24, 14.64, 35.18], [2.27, 10.65, 34.36], [2.27, 8.11, 34.35], [2.25, 13.36, 34.52], [2.24, 15.96, 34.44], [0.25, 9.39, 33.92], [0.25, 7.38, 32.92], [0.26, 11.41, 32.95], [2.25, 16.87, 32.35], [2.27, 12.34, 32.47], [0.25, 14.58, 31.88]], "largest_force_eV_per_A": 0.018}, "notes_on_the_results": {"warnings": ["The slab of InSe carries a field, by which its levels are put 0.15 eV lower at the interface than in its middle. The values are less sure for that.", "In the slab of BaCu₄S₃, the elements' potentials have shifted from the bulk's by amounts that differ by 0.29 eV, and their mean places its edges.", "BaCu₄S₃'s bare levels, and so the dipole, are those of its partly filled plane, and may be far from a real surface's. So may the line-up, where the crystals hardly bond.", "In r²SCAN's narrower gaps the two crystals' bands overlap, so charge that passes between them may make the offsets too small.", "The calculated cell of BaCu₄S₃ differs in shape from its measured one by over 5%, so the fit and the strains may not be the real crystal's."]}, "run_times": ["structure search with the learned potential PET-MAD and D3 (200 atoms): 302 s on 16 vCPUs (AMD EPYC).", "r²SCAN+rVV10 potentials and edges of a bulk crystal in our DFT code, 2 runs (8 to 16 atoms): 7 to 8 s each on 16 vCPUs (AMD EPYC, Intel Xeon).", "HSE06 band edges of a bulk crystal in our DFT code, 2 runs (8 to 16 atoms): 11 to 14 s each on 16 vCPUs (AMD EPYC, Intel Xeon).", "r²SCAN+rVV10 relaxation of a slab in our DFT code, 3 runs (72 to 200 atoms): 87 to 2,754 s each on 16 vCPUs (Intel Xeon).", "r²SCAN+rVV10 single point of a slab in our DFT code (200 atoms): 365 s on 60 vCPUs (Intel Xeon).", "r²SCAN+rVV10 single point of a slab in our DFT code, 2 runs (72 to 128 atoms): 143 to 170 s each on 16 vCPUs (Intel Xeon)."]}